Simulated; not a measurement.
{"formula": "Ca3Au4Ga4", "space_group": "Immm", "property": "relaxed structure and formation energy", "method": {"name": "r²SCAN", "program": "our DFT code", "known_error": "On alloys and other crystals with few anions or none in our tests, it missed measured formation enthalpies by 0.05 eV per atom and volumes by 1.5% on average. Its competing phases and elements may have used any of our builds. Put on one zero, their energies agreed within 0.13 meV per atom in nine of ten, but about one magnetic run in fifty ended in another state."}, "notes": ["A learned potential took the relaxation's first steps, and DFT finished it. No distortion of lower symmetry was looked for, except any that an order of spins or orbitals brings, so the crystal may be unstable against one.", "The values with spin–orbit coupling rest on a further run, with no atom moved. All the others leave it out. In our tests on six compounds, our DFT code and VASP differed by 0.01 eV per atom on average in the coupling's effect on the formation energy.", "The hull is built from a list of measured and predicted phases of these elements, in the same method. Most of those were relaxed by a learned potential and then loosely by DFT, which in a few left the potential's cell as it was.", "In our tests the cohesive energies of 22 transition metals missed by 0.4 eV per atom on average, and a compound carries its elements' errors in proportion.", "The states at the Fermi level are averaged over about 0.1 eV.", "A label such as Ca1 counts that element's sites, in the structure's order.", "The formation energy is relative to fcc Ca, fcc Au and α-Ga.", "Our list of phases has no other structure of this formula, so none was compared."], "values": {"formation_energy_eV_per_atom": -0.697, "energy_above_hull_meV_per_atom": 1, "cohesive_energy_eV_per_atom": 3.54, "band_gap_eV": 0.0, "states_at_fermi_level_per_eV_per_atom": 0.37, "unenhanced_sommerfeld_coefficient_mJ_per_K2_per_mol_of_atoms": 0.86, "density_g_per_cm3": 8.69, "volume_Å3_per_atom": 20.61, "magnetic_order": "none", "formation_energy_with_spin_orbit_eV_per_atom": -0.714, "band_gap_with_spin_orbit_eV": 0.0, "states_at_fermi_level_with_spin_orbit_per_eV_per_atom": 0.4, "dimensions_of_bonding": 3, "is_polar": false, "nearest_neighbours_Å": {"Au–Ga": 2.61, "Ca–Au": 3.05, "Ca–Ga": 3.14}, "neighbours": {"Ca1": "6 Au (4 at 3.05 and 2 at 3.15 Å)", "Ca2": "6 Ga (4 at 3.14 and 2 at 3.26 Å), 6 Au (2 at 3.15 and 4 at 3.20 Å) and 1 Ca at 3.75 Å", "Au1": "2 Ga at 2.61 Å (147° apart), 1 Au at 2.87 Å and 6 Ca (2 at 3.05 and 4 at 3.20 Å)", "Au2": "6 Ga (4 at 2.66 and 2 at 2.75 Å) and 3 Ca at 3.15 Å", "Ga": "4 Au (1 at 2.61, 2 at 2.66 and 1 at 2.75 Å), 1 Ga at 2.79 Å and 3 Ca (2 at 3.14 and 1 at 3.26 Å)"}, "lowest_mixture_of_other_formulas": [{"formula": "CaAuGa", "space_group": "Imm2", "share_of_atoms": 0.545, "formation_energy_eV_per_atom": -0.776, "structure_is_by_analogy": true}, {"formula": "CaAu2Ga2", "space_group": "P4/nmm", "share_of_atoms": 0.455, "formation_energy_eV_per_atom": -0.605, "structure_is_by_analogy": true}], "energy_above_that_mixture_meV_per_atom": 1}, "structure": {"cell": {"a": 4.332, "b": 7.16, "c": 14.622}, "sites": [["Ca", "2a", 0, 0, 0], ["Ca", "4j", 0.5, 0, 0.3719], ["Au", "4h", 0, 0.2006, 0.5], ["Au", "4i", 0, 0, 0.2153], ["Ga", "8l", 0, 0.3053, 0.3293]], "relaxed_in": "r²SCAN", "before_relaxation": {"source": "a calculated one from the Alexandria database", "space_group": "Immm", "cell": {"a": 4.384, "b": 7.254, "c": 14.764}, "sites": [["Ca", "2a", 0, 0, 0], ["Ca", "4j", 0.5, 0, 0.3721], ["Au", "4h", 0, 0.1996, 0.5], ["Au", "4i", 0, 0, 0.2156], ["Ga", "8l", 0, 0.3058, 0.3291]]}}, "notes_on_the_results": {"notes": ["The CaAuGa in the mixture lies 7 meV per atom below a measured form, which is in space group Pnma (COD 1510615).", "The relaxed crystal is itself among the listed phases, one from Alexandria.", "No lower state came from starting with parallel spins."]}, "run_times": {"relaxation_and_ground_state": ["The learned potential PET-MAD, first guess at the structure, which DFT may not use (11 atoms): 11 s on 4 vCPUs (Intel Xeon).", "Our DFT code, r²SCAN single point, 4 runs (11 atoms): from 9 s (135 k-points, light settings) to 25 s (135 k-points, spin-polarised, light settings) on 4 vCPUs, summing to 64 s.", "Our DFT code, r²SCAN single point (11 atoms, 432 k-points): 6 s on 16 vCPUs (AMD EPYC).", "Our DFT code, r²SCAN relaxation (11 atoms, 200 k-points, 4 steps): 3 s on one H100 GPU.", "Our DFT code, r²SCAN relaxation (11 atoms, 432 k-points, 4 steps): 10 s on 16 vCPUs (AMD EPYC).", "Our DFT code, r²SCAN single point with band energies (11 atoms, 192 k-points, bands at 171 k-points): 76 s on 4 vCPUs (Intel Xeon Platinum 8259CL).", "Our DFT code, r²SCAN single point with density of states (11 atoms, 80 k-points, 640-point k-mesh for the density of states): 16 s on 4 vCPUs (Intel Xeon 6975P-C).", "Our DFT code, r²SCAN+SOC single point with density of states (11 atoms, 80 k-points, 640-point k-mesh for the density of states): 1.8 min on 16 vCPUs (Intel Xeon).", "Together these used 44 vCPU-minutes and 3 s of an H100."]}}